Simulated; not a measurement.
{"series": "XPS lines: the dangling bonds of one stack, in a stack of SiO₂ on strained Si₀.₇₅Ge₀.₂₅(110)", "what_changes": "its site. The atom with the hole differs too, as each member says", "about": "These values are gathered from the members' own records, and the series may have further members that aren't given here. A pair of members is compared in the methods that have both. The methods disagree on it if two put it in opposite orders, each by more than any stated margin, and it's otherwise too close to tell if one is within that margin. Signs are counted likewise. A percentage is null where the mean size is within the margin. Agreement between methods doesn't show that they're right.", "quantities": [{"quantity": "the change that the defect makes in an atom's O 1s binding energy, in eV, with the defect in charge 0", "methods_and_checks": ["XPS binding energies by ΔSCF in VASP 6.6.1, with plane waves to 420 eV and PAW potentials, in the screened hybrid HSE06, the meta-GGA r²SCAN and the GGA PBEsol, each self-consistent. A binding energy is the total energy with one core electron taken from one atom, less the ground state's, with the atoms held. The valence electrons relax about the hole. The hole is spherical and has no spin, and the other core electrons are frozen, so there are no multiplets, spin–orbit splittings, satellites or widths. The structures were relaxed beforehand in our DFT code's HSE06. The runs have the one k-point (¼, ¼, ¼). The electron leaves the cell, and the hole's periodic images are removed by this study's own solution of Komsa and Pasquarello's model, with the layers' calculated optical permittivities. That leaves a lone hole at its nearest interface, with the thick layer on each side going on for ever, and with any layer of under 8.5 Å between them as it is. No layer has free carriers. The defect has the lowest form that a search found near its site, from starts that were built by rule or proposed by learned potentials. It's named as it was built, and its bonds show what it became. Only a few of the added and near atoms have a hole. Most near ones were picked for a bond to an added atom or for the largest change of their potential in our DFT code, so they aren't typical. Each charge has the spin that a search for lower electronic states found in our DFT code, and keeps it with the hole. Of the charges that stayed at the defect, those given are up to three that HSE06 has lowest as the Fermi level crosses the gap of Si₀.₇₅Ge₀.₂₅, with the one at its top, and the neutral one of a bare O vacancy. None under −4 was tried, and those over +4 only for some impurities and added protons. The defect's own images are removed by that model too, with static permittivities, and its cell is lined up with the clean stack at the far atoms. Each binding energy is calculated as a difference from the same line in a gas, and put on an absolute scale by the measured O 1s at 539.9 eV in H₂O (as given in Huang, J. Chem. Theory Comput., 20, 7990, 2024). A shift uses no measured value. The valence edge of Si₀.₇₅Ge₀.₂₅ is its bulk's, at the layer's middle in the clean stack, in each functional's own bands, and a crystal's includes spin–orbit coupling. Its distance from this cell's last filled level is our DFT code's, with r²SCAN's for PBEsol. A measurement from the Fermi level is higher by that level's height over the edge. Against measurements, this study's HSE06 values (r²SCAN's at metals) were off on average by 0.32 eV (28.4%) in 55 shifts of atoms at interfaces or defects (with the right sign in 50 of the 51 of 0.3 eV or more), 0.33 eV (12.1%) in 16 shifts between layers (with the right sign in 16 of the 16 of 0.3 eV or more) and 0.42 eV (42% of a typical shift of 1 eV) in 38 lines counted from another element's or from a metal's Fermi level. Our marks are 25% with nine right signs in ten for each of the first two groups, and 0.5 eV for the third. By those, the first misses. Without GeO₂'s values, whose miss led us to change Ge's PAW file, the first group was 0.29 eV (26.6%) off, and the first misses. 49 more measured values have no calculated one. A measured peak's assignment to a bonding is itself often inferred, and some were measured on another shell, as Ga's and Ge's 3d. Of the shifts in the first two groups, O's 12 were 0.50 eV (32.1%) off. As a test of the frozen core, HSE06's shifts between gas molecules were set against all-electron ΔSCF in PySCF: O 1s was, on average over 15 shifts, 0.02 eV (1%) off. Each value is one atom's, in one small model, and atoms of one bonding differ by a few tenths of an eV in a glass. The core is frozen but for the hole."], "members": [{"member": "a dangling bond on Si, backed by three O (built at H127), 4.3 Å into the amorphous SiO₂ from interface 2: O168, 4.1 Å from the defect's centre, with bonds to two Si", "HSE06": 0.0, "r²SCAN": 0.0, "PBEsol": 0.0}, {"member": "a dangling bond on Si, backed by three Si (a centre of the Pb family) (built at H121), 1.0 Å into the Si₀.₇₅Ge₀.₂₅ from interface 1: O179, 3.3 Å from the defect's centre, with bonds to two Si", "HSE06": 0.0, "r²SCAN": -0.01, "PBEsol": -0.03}, {"member": "a dangling bond on Si, backed by three Si (a centre of the Pb family) (built at H124), 0.8 Å into the Si₀.₇₅Ge₀.₂₅ from interface 2: O216, 3.3 Å from the defect's centre, with bonds to two Si", "HSE06": 0.0, "r²SCAN": 0.0, "PBEsol": -0.02}, {"member": "a dangling bond on Si, backed by two O and one Si (built at H123), 1.4 Å into the amorphous SiO₂ from interface 1: O228, 1.6 Å from the defect's centre, with bonds to two Si", "HSE06": -0.09, "r²SCAN": -0.09}, {"member": "a dangling bond on Si, backed by two Si and one Ge (built at H125), 0.9 Å into the Si₀.₇₅Ge₀.₂₅ from interface 2: O231, 3.2 Å from the defect's centre, with bonds to two Si", "HSE06": -0.01, "r²SCAN": -0.01, "PBEsol": -0.03}], "agreement": {"margin": 0.1, "all methods": {"on_each_member's_sign": {"agree": 0, "disagree": 0, "too_close_to_tell": 5}, "on_each_pair's_order": {"agree": 0, "disagree": 0, "too_close_to_tell": 10}}, "r²SCAN against HSE06": {"on_each_member's_sign": {"agree": 0, "disagree": 0, "too_close_to_tell": 5}, "on_each_pair's_order": {"agree": 0, "disagree": 0, "too_close_to_tell": 10}, "mean_difference": -0.002, "mean_absolute_difference_as_percent_of_the_mean_size": null, "mean_absolute_difference_in_changes_between_members_as_percent_of_their_mean_size": null}, "PBEsol against HSE06": {"on_each_member's_sign": {"agree": 0, "disagree": 0, "too_close_to_tell": 4}, "on_each_pair's_order": {"agree": 0, "disagree": 0, "too_close_to_tell": 6}, "mean_difference": -0.0175, "mean_absolute_difference_as_percent_of_the_mean_size": null, "mean_absolute_difference_in_changes_between_members_as_percent_of_their_mean_size": null}}}, {"quantity": "the change that the defect makes in an atom's O 1s binding energy, in eV, with the defect in charge −1", "methods_and_checks": ["XPS binding energies by ΔSCF in VASP 6.6.1, with plane waves to 420 eV and PAW potentials, in the screened hybrid HSE06, the meta-GGA r²SCAN and the GGA PBEsol, each self-consistent. A binding energy is the total energy with one core electron taken from one atom, less the ground state's, with the atoms held. The valence electrons relax about the hole. The hole is spherical and has no spin, and the other core electrons are frozen, so there are no multiplets, spin–orbit splittings, satellites or widths. The structures were relaxed beforehand in our DFT code's HSE06. The runs have the one k-point (¼, ¼, ¼). The electron leaves the cell, and the hole's periodic images are removed by this study's own solution of Komsa and Pasquarello's model, with the layers' calculated optical permittivities. That leaves a lone hole at its nearest interface, with the thick layer on each side going on for ever, and with any layer of under 8.5 Å between them as it is. No layer has free carriers. The defect has the lowest form that a search found near its site, from starts that were built by rule or proposed by learned potentials. It's named as it was built, and its bonds show what it became. Only a few of the added and near atoms have a hole. Most near ones were picked for a bond to an added atom or for the largest change of their potential in our DFT code, so they aren't typical. Each charge has the spin that a search for lower electronic states found in our DFT code, and keeps it with the hole. Of the charges that stayed at the defect, those given are up to three that HSE06 has lowest as the Fermi level crosses the gap of Si₀.₇₅Ge₀.₂₅, with the one at its top, and the neutral one of a bare O vacancy. None under −4 was tried, and those over +4 only for some impurities and added protons. The defect's own images are removed by that model too, with static permittivities, and its cell is lined up with the clean stack at the far atoms. Each binding energy is calculated as a difference from the same line in a gas, and put on an absolute scale by the measured O 1s at 539.9 eV in H₂O (as given in Huang, J. Chem. Theory Comput., 20, 7990, 2024). A shift uses no measured value. The valence edge of Si₀.₇₅Ge₀.₂₅ is its bulk's, at the layer's middle in the clean stack, in each functional's own bands, and a crystal's includes spin–orbit coupling. Its distance from this cell's last filled level is our DFT code's, with r²SCAN's for PBEsol. A measurement from the Fermi level is higher by that level's height over the edge. Against measurements, this study's HSE06 values (r²SCAN's at metals) were off on average by 0.32 eV (28.4%) in 55 shifts of atoms at interfaces or defects (with the right sign in 50 of the 51 of 0.3 eV or more), 0.33 eV (12.1%) in 16 shifts between layers (with the right sign in 16 of the 16 of 0.3 eV or more) and 0.42 eV (42% of a typical shift of 1 eV) in 38 lines counted from another element's or from a metal's Fermi level. Our marks are 25% with nine right signs in ten for each of the first two groups, and 0.5 eV for the third. By those, the first misses. Without GeO₂'s values, whose miss led us to change Ge's PAW file, the first group was 0.29 eV (26.6%) off, and the first misses. 49 more measured values have no calculated one. A measured peak's assignment to a bonding is itself often inferred, and some were measured on another shell, as Ga's and Ge's 3d. Of the shifts in the first two groups, O's 12 were 0.50 eV (32.1%) off. As a test of the frozen core, HSE06's shifts between gas molecules were set against all-electron ΔSCF in PySCF: O 1s was, on average over 15 shifts, 0.02 eV (1%) off. Each value is one atom's, in one small model, and atoms of one bonding differ by a few tenths of an eV in a glass. The core is frozen but for the hole."], "members": [{"member": "a dangling bond on Si, backed by three Si (a centre of the Pb family) (built at H121), 0.6 Å into the Si₀.₇₅Ge₀.₂₅ from interface 1: O179, 3.3 Å from the defect's centre, with bonds to two Si", "HSE06": -0.56, "r²SCAN": -0.53, "PBEsol": -0.46}, {"member": "a dangling bond on Si, backed by three Si (a centre of the Pb family) (built at H124), 0.5 Å into the Si₀.₇₅Ge₀.₂₅ from interface 2: O216, 3.3 Å from the defect's centre, with bonds to two Si", "HSE06": -0.57, "r²SCAN": -0.54, "PBEsol": -0.47}, {"member": "a dangling bond on Si, backed by two Si and one Ge (built at H125), 0.6 Å into the Si₀.₇₅Ge₀.₂₅ from interface 2: O231, 3.2 Å from the defect's centre, with bonds to two Si", "HSE06": -0.6, "r²SCAN": -0.57, "PBEsol": -0.5}], "agreement": {"margin": 0.1, "all methods": {"on_each_member's_sign": {"agree": 3, "disagree": 0}, "on_each_pair's_order": {"agree": 0, "disagree": 0, "too_close_to_tell": 3}}, "r²SCAN against HSE06": {"on_each_member's_sign": {"agree": 3, "disagree": 0}, "on_each_pair's_order": {"agree": 0, "disagree": 0, "too_close_to_tell": 3}, "mean_difference": 0.03, "mean_absolute_difference_as_percent_of_the_mean_size": 5.2, "mean_absolute_difference_in_changes_between_members_as_percent_of_their_mean_size": null}, "PBEsol against HSE06": {"on_each_member's_sign": {"agree": 3, "disagree": 0}, "on_each_pair's_order": {"agree": 0, "disagree": 0, "too_close_to_tell": 3}, "mean_difference": 0.1, "mean_absolute_difference_as_percent_of_the_mean_size": 17.3, "mean_absolute_difference_in_changes_between_members_as_percent_of_their_mean_size": null}}}, {"quantity": "the change that the defect makes in an atom's Si 2p binding energy, in eV, with the defect in charge −1", "methods_and_checks": ["XPS binding energies by ΔSCF in VASP 6.6.1, with plane waves to 420 eV and PAW potentials, in the screened hybrid HSE06, the meta-GGA r²SCAN and the GGA PBEsol, each self-consistent. A binding energy is the total energy with one core electron taken from one atom, less the ground state's, with the atoms held. The valence electrons relax about the hole. The hole is spherical and has no spin, and the other core electrons are frozen, so there are no multiplets, spin–orbit splittings, satellites or widths. The structures were relaxed beforehand in our DFT code's HSE06. The runs have the one k-point (¼, ¼, ¼). The electron leaves the cell, and the hole's periodic images are removed by this study's own solution of Komsa and Pasquarello's model, with the layers' calculated optical permittivities. That leaves a lone hole at its nearest interface, with the thick layer on each side going on for ever, and with any layer of under 8.5 Å between them as it is. No layer has free carriers. The defect has the lowest form that a search found near its site, from starts that were built by rule or proposed by learned potentials. It's named as it was built, and its bonds show what it became. Only a few of the added and near atoms have a hole. Most near ones were picked for a bond to an added atom or for the largest change of their potential in our DFT code, so they aren't typical. Each charge has the spin that a search for lower electronic states found in our DFT code, and keeps it with the hole. Of the charges that stayed at the defect, those given are up to three that HSE06 has lowest as the Fermi level crosses the gap of Si₀.₇₅Ge₀.₂₅, with the one at its top, and the neutral one of a bare O vacancy. None under −4 was tried, and those over +4 only for some impurities and added protons. The defect's own images are removed by that model too, with static permittivities, and its cell is lined up with the clean stack at the far atoms. Each binding energy is calculated as a difference from the same line in a gas, and put on an absolute scale by the measured Si 2p at 107.3 eV in SiH₄ (as given in Ozaki, arXiv:1607.05544, 2016). A shift uses no measured value. The valence edge of Si₀.₇₅Ge₀.₂₅ is its bulk's, at the layer's middle in the clean stack, in each functional's own bands, and a crystal's includes spin–orbit coupling. Its distance from this cell's last filled level is our DFT code's, with r²SCAN's for PBEsol. A measurement from the Fermi level is higher by that level's height over the edge. Against measurements, this study's HSE06 values (r²SCAN's at metals) were off on average by 0.32 eV (28.4%) in 55 shifts of atoms at interfaces or defects (with the right sign in 50 of the 51 of 0.3 eV or more), 0.33 eV (12.1%) in 16 shifts between layers (with the right sign in 16 of the 16 of 0.3 eV or more) and 0.42 eV (42% of a typical shift of 1 eV) in 38 lines counted from another element's or from a metal's Fermi level. Our marks are 25% with nine right signs in ten for each of the first two groups, and 0.5 eV for the third. By those, the first misses. Without GeO₂'s values, whose miss led us to change Ge's PAW file, the first group was 0.29 eV (26.6%) off, and the first misses. 49 more measured values have no calculated one. A measured peak's assignment to a bonding is itself often inferred, and some were measured on another shell, as Ga's and Ge's 3d. Of the shifts in the first two groups, Si's 36 were 0.20 eV (10.8%) off. As a test of the frozen core, HSE06's shifts between gas molecules were set against all-electron ΔSCF in PySCF: Si 2p was, on average over 5 shifts, 0.26 eV (12%) too large. Each value is one atom's, in one small model, and atoms of one bonding differ by a few tenths of an eV in a glass. The core is frozen but for the hole."], "members": [{"member": "a dangling bond on Si, backed by three Si (a centre of the Pb family) (built at H121), 0.6 Å into the Si₀.₇₅Ge₀.₂₅ from interface 1: Si110, 0.0 Å from the defect's centre, with bonds to three Si", "HSE06": -1.55, "r²SCAN": -1.52, "PBEsol": -1.3}, {"member": "a dangling bond on Si, backed by three Si (a centre of the Pb family) (built at H124), 0.5 Å into the Si₀.₇₅Ge₀.₂₅ from interface 2: Si8, 0.0 Å from the defect's centre, with bonds to three Si", "HSE06": -1.53, "r²SCAN": -1.51, "PBEsol": -1.27}, {"member": "a dangling bond on Si, backed by two Si and one Ge (built at H125), 0.6 Å into the Si₀.₇₅Ge₀.₂₅ from interface 2: Si2, 0.0 Å from the defect's centre, with bonds to two Si and one Ge", "HSE06": -1.54, "r²SCAN": -1.52, "PBEsol": -1.28}], "agreement": {"margin": 0.1, "all methods": {"on_each_member's_sign": {"agree": 3, "disagree": 0}, "on_each_pair's_order": {"agree": 0, "disagree": 0, "too_close_to_tell": 3}}, "r²SCAN against HSE06": {"on_each_member's_sign": {"agree": 3, "disagree": 0}, "on_each_pair's_order": {"agree": 0, "disagree": 0, "too_close_to_tell": 3}, "mean_difference": 0.0233, "mean_absolute_difference_as_percent_of_the_mean_size": 1.5, "mean_absolute_difference_in_changes_between_members_as_percent_of_their_mean_size": null}, "PBEsol against HSE06": {"on_each_member's_sign": {"agree": 3, "disagree": 0}, "on_each_pair's_order": {"agree": 0, "disagree": 0, "too_close_to_tell": 3}, "mean_difference": 0.257, "mean_absolute_difference_as_percent_of_the_mean_size": 16.7, "mean_absolute_difference_in_changes_between_members_as_percent_of_their_mean_size": null}}}]}